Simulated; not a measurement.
{"formula": "YOF", "space_group": "F-43m", "property": "band gap under pressure", "method": {"name": "r²SCAN, from cells of slightly less and more volume with the shape and atoms relaxed, at 0 K", "program": "dft", "known_error": "In our tests of r²SCAN on nine mostly stiff crystals without moments, the gap's dE/d ln V was on average 1.0 eV from the measured one and its dE/dP 7 meV per GPa, though a soft crystal's error per GPa can be many times that."}, "notes": ["The remaining notes are on the crystal's structure and ground state.", "The gap in r²SCAN is typically 20 to 30% too narrow, by our tests."], "structure": {"cell": {"a": 5.382}, "sites": [["Y", "4a", 0, 0, 0], ["O", "4c", 0.25, 0.25, 0.25], ["F", "4d", 0.75, 0.75, 0.75]], "relaxed_in": "r²SCAN", "starting_structure": "a calculated one from the Materials Project"}, "values": {"gap_slope_with_pressure_meV_per_GPa": 24.0, "gap_slope_with_log_volume_eV": -3.73, "least_direct_gap_slope_with_log_volume_eV": -3.9, "hydrostatic_bulk_modulus_GPa": 156}, "ground_state": {"method": "r²SCAN", "program": "dft", "energy_above_hull_meV_per_atom": 47, "band_gap_eV": 6.31, "magnetic_order": "none"}, "notes_on_the_results": {"notes": ["With 2% less and more volume (steps of 0.02 in ln V), and the shape and atoms relaxed, the pressure changes by +3.24 and −2.98 GPa, which is a bulk modulus of 156 GPa.", "The r²SCAN gap changes by +74 meV when squeezed and by −75 meV when stretched, so dE/d ln V is −3.73 eV and dE/dP is 24.0 meV per GPa.", "The least direct gap changes by +78 meV when squeezed and by −78 meV when stretched, so its dE/d ln V is −3.90 eV and its dE/dP is 25.0 meV per GPa.", "The remaining notes are on the crystal's structure and ground state.", "The crystal lies 47 meV per atom above another structure of this formula, a measured one (COD 2106385) in space group R-3m."]}, "run_times": {"this_property": ["r²SCAN relaxation in a fixed cell, 3 runs (3 atoms, 1,024 k-points, 1 step): 4 to 5 s each on 4 vCPUs (AMD EPYC), summing to 14 s.", "r²SCAN single point with band energies, 3 runs (3 atoms, 6×6×6 k-mesh): from 5 s (bands at 31 k-points) to 7 s (bands at 33 k-points) on 4 vCPUs (AMD EPYC), summing to 19 s.", "Together these used 2.2 vCPU-minutes."]}}